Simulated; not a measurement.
{"formula": "Hf4ZnAl", "space_group": "C2/m", "property": "Bader charges", "method": {"name": "r²SCAN, with Bader's analysis of the density", "program": "our DFT code", "known_error": "In our tests on over 100 crystals, our DFT code's and VASP's mean charges of an element differed by 0.01 e in the median, and by about 0.3 e at most, in perchlorates, where our DFT code's match a calculation with all the electrons."}, "notes": ["A Bader charge is not an oxidation state: in a salt it's usually smaller, and in an alloy it also counts how the atoms share the space.", "Our own script averages the atoms' charges, and gives any maximum of the density on a bond between two like atoms of a non-metal or metalloid to those atoms.", "Electrons between the atoms, as in an electride, count as an atom's unless the density has a maximum there.", "The values leave out spin–orbit coupling."], "caution": "Some of these results are doubtful; see the notes after them.", "values": {"mean_charges_e": {"Hf": null, "Zn": -1.11, "Al": -1.02}, "mean_basin_volumes_Å3": {"Hf": 18.7, "Zn": 20.0, "Al": 21.9}, "electrons_outside_the_atoms_per_formula_unit": null}, "structure": {"cell": {"a": 11.437, "b": 3.292, "c": 6.616, "beta": 106.78}, "sites": [["Hf", "4i", 0.3381, 0, 0.6752], ["Hf", "4i", 0.3423, 0, 0.1644], ["Zn", "2a", 0, 0, 0], ["Al", "2c", 0, 0, 0.5]], "relaxed_in": "r²SCAN", "starting_structure": "a calculated one from the Alexandria database"}, "ground_state": {"method": "r²SCAN", "program": "our DFT code", "energy_above_hull_meV_per_atom": 31, "magnetic_order": "none"}, "notes_on_the_results": {"notes": ["The density has maxima away from the nuclei, whose 0.53 electrons per formula unit belong to no atom.", "Some are so faint that a small change of the density could remove them. Hf has +0.66 e with them and about +0.53 without, so its charge is not settled.", "The basins leave out 2% of the cell, where the density is under 0.001 electrons per bohr³ or belongs to no atom."]}, "run_times": {"this_property": ["Our DFT code, r²SCAN single point with Bader charges (6 atoms, 900 k-points): 30 s on 16 vCPUs (AMD EPYC)."]}}